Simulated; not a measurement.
{"film": "amorphous In–Ga–Zn oxide (In:Ga:Zn = 1:2:1)", "defect": "one H in an oxygen vacancy", "series": "Single H atoms in oxygen vacancies in amorphous In–Ga–Zn oxide (In:Ga:Zn = 1:2:1), from site to site", "method": "Plane-wave PAW DFT in our DFT code, at the one k-point (¼, ¼, ¼) and at the film's own fixed lattice. r²SCAN found the structures, with the middle of a smooth cutoff at 330 eV in the searches and then at 540 eV. HSE06, DD-PBE0 and HISS are single points at those structures, at 510 eV. DD-PBE0 has 1/ε∞ = 0.287 of exact exchange, by the film's calculated ε∞, and HISS is a double range-separated hybrid. An even number of electrons was relaxed without spin, and then tested for a lower magnetic state in r²SCAN, but in the hybrids only at saddles with a narrow gap. \"HSE06, relaxed\" is no single point, but has each structure converged again in HSE06. At each charge DFT relaxed starting structures about the site, and for a full shell that stayed there a learned potential proposed more. The lowest form at the site was taken, which needn't be the lowest in the cell. Where hops were searched, it then settled, step by step, into any lower minimum that it reaches with its electrons kept, either over less than 0.2 eV or, if that minimum is no hop away, by a way no higher than its lowest hop. Values are for the settled form unless they say otherwise. Only forms with the H on metal were searched, and a hydroxyl beside trapped electrons may lie lower. Further electrons count as the defect's if a metal within 4.2 Å of the H has a good share of them, so their trap may be a new bond beside it. Some starts at −1 moved metals or an O by 1 to 3 Å to make room for one, and how fast such a form arises is unknown. The learned potential followed up only the first round of those starts, and only where that gave a new or lower form. A formation energy has the Fermi level at the conduction edge, counts O from ½O₂ and H from ½H₂ at rest, and has Kumagai and Oba's correction for a charge's images. A level (q/q′) is the Fermi level at which those charges tie. Levels are counted from the same method's conduction edge in the perfect cell, with its atoms at rest, so a negative one is in the gap and a positive one in the band. That edge is at Γ, from a 2×2×2 mesh. Electrons that spread over more than a quarter of the atoms are the band's, and give no value. Atoms' shares and charges, lengths and harmonic wavenumbers are r²SCAN's. A free energy adds the ideal gas and three modes for each atom that comes or goes, and no other change in the film's vibrations or edges. To see whether the glass itself had relaxed, each full shell's form was undone, with any missing O put back in the best of up to 25 holes. A form one hop away wasn't, and may include such a gain. It's the end of one of the lowest few hops, and others may end lower. In, Ga and Zn count as bonded to O within 2.65, 2.35 and 2.5 Å, and to H within 2.45, 2.2 and 2.25. A bond to O is broken or made if it passes that by 0.15 Å on both sides. Coordinates are in Å from the O, the vacant site, the H or the middle of two H.", "film's_making": "The film is modelled by 8 cubic, periodic and stoichiometric cells of 171 atoms, with no surface and no hydrogen of their own. A learned potential cooled each from a melt, at 10 K/ps from 1,900 to 700 K, at no pressure. r²SCAN relaxed the cells to zero pressure, though a cube keeps a shear stress of about 1 GPa, and aged them: it put a vacancy (neutral, and +2) or a proton at each O, or a hydride beside each metal atom, relaxed, undid that and relaxed again, and kept any form that was over 0.04 eV lower with no O–O or metal–metal bond. A wider search can still find lower ones. A sputtered or ALD film isn't made so, and its structure may differ.", "known_errors": "At 34 sites r²SCAN's search was repeated with twice the effort and another seed. Of their 60 forms, 49 kept their energy within 0.05 eV. Seven came out lower, by up to 0.4 eV (about 30% of r²SCAN's gap), and four higher, by up to 0.75. Forms in five compositions were relaxed again in cells eight times as large, in r²SCAN at the lower cutoff and with no new search. Some bare vacancies then gave their electrons to the band, and fell by 0.4 to 1.5 eV (30% of r²SCAN's gap or more), so the small cell can hold forms that a film wouldn't. They were all three neutral ones whose filled level lay within 0.3 eV of the conduction edge, three of 13 from there to 0.7, and seven of nine at +1 within 0.6, but none of 13 deeper forms. With electrons kept at the defect, 39 levels moved by 0.05 eV (root mean square; 4% of that gap), and 81 formation energies by 0.06, but 20 others, in which more than five atoms move over 0.5 Å, by 0.18 (15%). At the same structures, 16 r²SCAN levels differed in VASP by 0.04 eV, and 40 formation energies by 0.07 (root mean squares; 3 and 5% of the gap). From each method's conduction edge, 29 levels lay on average 0.57 eV higher in r²SCAN than in the RPA with G₀W₀'s edge, and 0.40 higher in HSE06 (19 and 14% of G₀W₀'s gap). DD-PBE0's and HISS's differed from the RPA's by 2 and 5% of it (root mean squares), though their gaps are 17% wider. Those tests were made before starts that rearrange the film were added at −1. With about twice the starts, that form's energy then stayed within 0.05 eV at 11 of 16 sites, fell at two, by up to 0.7 eV (about half of r²SCAN's gap), and rose at three, by up to 0.5. In cells eight times as large, 20 forms with two electrons trapped beside one H were relaxed again too. Five of the nine whose filled level lay over r²SCAN's conduction edge or within 0.3 eV of it gave them to the band, but none of 11 deeper ones. With their electrons kept, their levels moved by 0.05 eV (root mean square; 3% of r²SCAN's gap). ", "lab_check": "We found no measured thermodynamic level or formation energy of this defect in an amorphous film, so those and their trends with composition are unchecked. In crystalline ZnO, r²SCAN makes H on an O site a shallow donor, as is observed. Five of hydrogen's harmonic wavenumbers in crystalline ZnO and In₂O₃ were 5.3% from measured ones in r²SCAN (root mean square, with the stretches' anharmonicity taken out), which just misses our bar of 5%. This defect's two were 8% low and 5% high. HSE06's gap of amorphous InGaZnO₄ is 21% under measured ones, and DD-PBE0's and HISS's are 8 to 9% over.", "cell": {"atoms": "In18 Ga36 Zn18 O99", "side_Å": 12.83, "film's_density_g/cm³": 5.66}, "site": "cell 3, site 150 (InGa2Zn), an O that was chosen at random, apart from its cell's others", "that_O_in_the_perfect_film": {"its_metals_(and_how_many_O_each_has)": "Ga at 1.95 Å (4 O), Ga at 1.98 Å (5 O), Zn at 2.03 Å (4 O), In at 2.16 Å (5 O)", "Bader_charge_e": -1.32, "electron's_potential_energy_over_the_mean_at_O_eV": -0.36, "atoms_within_3.5_Å_xyz": "O 0.00 0.00 0.00; Ga -0.58 0.91 -1.63; Ga -1.39 -1.13 0.84; Zn 1.52 -1.17 -0.68; In 0.63 1.70 1.16; O -1.35 2.27 -0.70; O -1.11 -2.53 -0.38; O -2.77 0.10 0.73; O 1.71 -2.21 0.94; O 1.44 0.25 2.58; O -1.71 -0.33 -2.41; O 0.89 1.18 -2.68; O -0.78 -1.57 2.52; O 3.05 0.01 -0.89; Ga 1.07 -1.58 2.58; O 1.04 -1.85 -2.45; O 1.42 2.88 -0.41; O -1.05 2.44 2.14; Zn 2.52 1.72 -1.58"}, "cell's_gap_eV": {"r²SCAN": 1.67, "HSE06": 2.81, "DD-PBE0": 3.88, "HISS": 3.77, "HSE06, relaxed": 2.84}, "calculated_static_permittivity_in_the_correction": 12.2, "charges": [{"charge": "+1", "starting_structures": "28", "hydrogen_is": "H on metal", "hydrogen": [{"nearest_O_Å": 2.778, "its_metals": "Zn at 1.81 Å (3 O), In at 1.86 Å (4 O)", "Bader_charge_e": -0.44}], "from_the_chosen_site_Å": 0.38, "film's_change": {"furthest_move": "Ga by 2.29 Å", "move_over_0.5_Å": "2 Ga, 7 O, 1 Zn and 1 In", "bonds_broken": "2 In–O and 2 Ga–O", "bonds_made": "1 In–O, 6 Ga–O and 1 Zn–O"}, "atoms_within_3.5_Å_xyz": "H 0.00 0.00 0.00; Zn 1.08 -1.24 -0.75; In 0.33 1.47 1.10; Ga -1.96 -1.60 0.98; O 1.49 -2.19 0.85; O 1.10 0.10 2.60; O 0.89 2.72 -0.59; O 2.52 -0.13 -1.56; O -1.50 -2.59 -0.54; O -2.15 1.93 -1.04; O -3.02 -0.16 0.68; Ga 0.81 -1.72 2.54; O 0.66 -1.96 -2.50; O -1.04 -1.83 2.51; Zn 2.21 1.74 -1.70; O -1.40 2.28 1.93", "H's_wavenumbers_cm⁻¹": [1399, 822, 633], "of_which_the_images'_correction_in_r²SCAN_eV": 0.14, "a_lower_form_one_hop_away": {"hop": "from H on metal to a hydroxyl", "barrier_in_r²SCAN_eV": 1.51, "notes": ["This site's list of hops leaves it out, as its search keeps only one for each place and each highest saddle.", "As an exception, this one was undone too, in r²SCAN at the lower cutoff, which showed no gain of the film's own of over 0.05 eV."]}, "to_add_for_a_free_energy_eV": {"note": "Those two gases can't be in equilibrium together. In H₂, water sets a far lower potential for O, which wasn't calculated."}}, {"charge": "0", "starting_structures": "11, of which 9 gave electrons to the conduction band", "hydrogen_is": "H on metal", "hydrogen": [{"nearest_O_Å": 2.153, "its_metals": "Ga at 1.59 Å (3 O), Zn at 1.78 Å (3 O)", "Bader_charge_e": -0.5}], "trapped_electrons": {"of_the_highest_filled_level": "In with 4 O has 30% (and gains 0.51 e), Zn with 3 O has 12% (and gains 0.16 e)", "closest_of_those_metals": "In–Zn at 2.86 Å, against 3.15 in the perfect film"}, "from_the_chosen_site_Å": 1.03, "film's_change": {"furthest_move": "O by 1.94 Å", "move_over_0.5_Å": "1 O and 1 Ga", "bonds_broken": "1 In–O", "bonds_made": "1 In–O and 2 Ga–O"}, "trapped_electrons'_Kohn–Sham_level_eV": {"r²SCAN": -0.84, "HSE06": -1.53, "DD-PBE0": -2.5, "HISS": -2.19, "HSE06, relaxed": -1.46}}, {"charge": "−1", "starting_structures": "72, of which 38 gave electrons to the conduction band, 8 went to another place or bonding and 1 trapped their charge elsewhere in the film", "hydrogen_is": "H on metal", "hydrogen": [{"nearest_O_Å": 2.779, "its_metals": "Zn at 1.73 Å (3 O), In at 1.97 Å (5 O)", "Bader_charge_e": -0.48}], "trapped_electrons": {"of_the_highest_filled_level": "Ga with 3 O has 26% (and gains 0.85 e), Zn with 3 O has 16% (and gains 0.34 e)", "closest_of_those_metals": "Ga–Zn at 2.38 Å, against 4.10 in the perfect film"}, "from_the_chosen_site_Å": 0.32, "film's_change": {"furthest_move": "Ga by 2.18 Å", "move_over_0.5_Å": "2 Ga, 8 O and 2 Zn", "bonds_broken": "1 In–O, 3 Ga–O and 2 Zn–O", "bonds_made": "1 In–O, 4 Ga–O and 2 Zn–O"}, "atoms_within_3.5_Å_xyz": "H 0.00 0.00 0.00; Zn 1.05 -1.18 -0.69; In 0.26 1.61 1.10; Ga -1.95 -1.52 0.97; O 1.27 0.12 2.47; O 1.47 -2.24 0.86; O -1.42 2.54 0.18; O 2.56 -0.19 -1.54; O -1.45 -2.60 -0.48; O 1.17 2.77 -0.55; O -3.08 -0.17 0.50; Ga 0.82 -1.66 2.53; O -1.03 -1.62 2.53; O 0.69 -1.96 -2.45; Zn 2.30 1.68 -1.64", "H's_wavenumbers_cm⁻¹": [1366, 816, 617], "trapped_electrons'_Kohn–Sham_level_eV": {"r²SCAN": -0.14, "HSE06": -0.75, "DD-PBE0": -1.68, "HISS": -1.29, "HSE06, relaxed": -0.84}, "of_which_the_images'_correction_in_r²SCAN_eV": 0.06, "to_add_for_a_free_energy_eV": {"note": "Those two gases can't be in equilibrium together. In H₂, water sets a far lower potential for O, which wasn't calculated."}}], "formation_energy_of_this_site's_vacancy_with_no_H,_before_any_settling_elsewhere,_by_charge_eV": {"+2": {"r²SCAN": 3.68, "HSE06": 3.94, "DD-PBE0": 4.9, "HISS": 5.02, "HSE06, relaxed": 4.0}, "0": {"r²SCAN": 3.72, "HSE06": 3.52, "DD-PBE0": 3.61, "HISS": 3.99, "HSE06, relaxed": 3.52}}, "notes": ["At charge −1, in r²SCAN, the highest filled level lies over the conduction edge or within 0.3 eV of it, so in a larger cell the band may take its electrons.", "At charge −1, a start in which the vacancy or its H went to another place or bonding lay 0.3 eV lower in the search."], "note_on_the_runs": "A run of rough relaxations has up to four, with the time of all and the steps of the longest.", "run_times": ["rough r²SCAN relaxations of a search, in our DFT code, 20 runs (171 atoms): 50 to 599 s each on 8 vCPUs (AMD EPYC, Intel Xeon).", "relaxations with a learned potential, and not DFT, 2 runs (171 atoms): 7 s each on one shared H100.", "rough r²SCAN relaxations of a search, in our DFT code, 58 runs (171 atoms): 101 to 3,636 s each on 4 vCPUs (AMD EPYC, AMD EPYC 9755, Intel Xeon).", "r²SCAN relaxation and single point, in our DFT code, 6 runs (171 atoms): 159 to 530 s each on 8 vCPUs (AMD EPYC, AMD EPYC 9755, Intel Xeon).", "single points in HSE06, DD-PBE0, HISS, with the search for lower states, in our DFT code (171 atoms): 862 s on 16 vCPUs (AMD EPYC).", "HSE06 relaxation and single point, in our DFT code (171 atoms): 975 s on 16 vCPUs (Intel Xeon).", "single points in HSE06, DD-PBE0, HISS, with the search for lower states, in our DFT code, 2 runs (171 atoms): 39 to 133 s each on one H100.", "HSE06 relaxation and single point, in our DFT code, 2 runs (171 atoms): 29 to 76 s each on one H100.", "r²SCAN force constants by finite differences, in our DFT code, 3 runs (171 atoms): 222 to 327 s each on 8 vCPUs (AMD EPYC, AMD EPYC 9755).", "the molecule O₂ in each method, in our DFT code (2 atoms): 88 s on one H200.", "the molecule H₂ in each method, in our DFT code (2 atoms): 43 s on one H200.", "r²SCAN saddle search and single point, in our DFT code (171 atoms): 366 s on 8 vCPUs (AMD EPYC).", "single points in HSE06, DD-PBE0, HISS, with the search for lower states, in our DFT code, 2 runs (171 atoms): 42 to 46 s each on one H200.", "HSE06 relaxation and single point, in our DFT code, 2 runs (171 atoms): 26 to 29 s each on one H200.", "r²SCAN relaxation and single point, in our DFT code (171 atoms): 15 s on one H200.", "single points in r²SCAN, HSE06, DD-PBE0, HISS, with the search for lower states, in our DFT code (171 atoms): 118 s on one H200.", "single points in HSE06, with the search for lower states, in our DFT code (171 atoms): 37 s on one H200."]}